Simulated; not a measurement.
{"formula": "CuSbSe", "space_group": "P2_13", "property": "electric field gradients and quadrupole couplings", "method": {"name": "r²SCAN", "program": "dft", "known_error": "In our tests on 74 crystals, 83 quadrupole couplings of various elements lay typically 10% from the measured ones, and within 25% four times in five, though small ones can be far off."}, "notes": ["The gradients are for atoms at rest. Vzz is the tensor's principal value of largest size. A coupling is the size of eQVzz/h, for the isotope's tabulated quadrupole moment Q (Stone, IAEA, INDC(NDS)-0833, 2021).", "Spin–orbit coupling is left out, which can move the gradients at and beside Sb. In our tests it moved some heavy elements' by next to nothing, and Bi's in Bi₂Se₃ by over half."], "caution": "Some of these results are doubtful; see the notes after them.", "values": {"sites": {"Cu": {"Vzz_1e21_V_per_m2": -0.31, "asymmetry": 0.0, "Vzz_axis": "along ⟨111⟩", "isotope": "63Cu", "quadrupole_coupling_size_MHz": 1.64, "highest_NQR_line_MHz": 0.822}, "Sb": {"Vzz_1e21_V_per_m2": 23.7, "asymmetry": 0.0, "isotope": "121Sb", "quadrupole_coupling_size_MHz": 311, "highest_NQR_line_MHz": 93.3}, "Se": {"Vzz_1e21_V_per_m2": 11.3, "asymmetry": 0.0}}}, "structure": {"cell": {"a": 6.304}, "sites": [["Cu", "4a", 0.2599, 0.2599, 0.2599], ["Sb", "4a", 0.6267, 0.6267, 0.6267], ["Se", "4a", 0.8686, 0.8686, 0.8686]], "relaxed_in": "r²SCAN", "starting_structure": "a calculated one from the Alexandria database"}, "ground_state": {"method": "r²SCAN", "program": "dft", "energy_above_hull_meV_per_atom": 85, "magnetic_order": "none"}, "notes_on_the_results": {"notes": ["Among the atoms of Cu, Vzz lies along 4 different directions.", "By Löwdin's projections, Cu's d orbitals hold 9.67 electrons, and dxy + dx²−y² − (dxz + dyz)/2 − dz² is 0.00, with z along the axis of Vzz. These counts move charge from anions to cations, so they compare only between sites with like neighbours, and to about 0.03 electron. A positive imbalance makes Vzz more positive, but uneven p orbitals, which aren't counted, often outweigh it.", "At Sb and Se, a coarser mesh of k-points may change the gradient by up to a quarter, or by 0.04 × 10²¹ V/m² where it is small.", "The remaining notes are on the crystal's structure and ground state.", "Another structure of this formula, one built by analogy with a form of CuAsSe, in space group Pnma, lies 85 meV per atom below the crystal."]}, "run_times": {"this_property": ["r²SCAN single point with electric field gradients, 2 runs (12 atoms): 57 s (432 k-points) and 77 s (686 k-points) on 4 vCPUs (Intel Xeon).", "r²SCAN single point (12 atoms, 432 k-points): 86 s on 4 vCPUs (Intel Xeon).", "Together these used 15 vCPU-minutes."]}}